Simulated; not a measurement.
{"formula": "Na2CuNiF6", "space_group": "P2_1/c", "property": "magnetic ground state among collinear orders", "method": {"name": "r²SCAN+U (U = 2.4 eV on Ni)", "program": "dft", "known_error": "On oxides and halides with a U in our tests, it told rightly whether a magnet has a net moment or is an antiferromagnet in 158 of 184, missed measured ordered moments by 0.3 μB on average, and gave an order to 10 of 11 that really have none. Its competing phases and elements may have used any of our builds. Put on one zero, their energies agreed within 0.13 meV per atom in nine of ten, but about one magnetic run in fifty ended in another state."}, "notes": ["The moments are spins alone, and a site's is that within a sphere whose radius is about 0.4 of its atom's shortest bond."], "caution": "Some of these results are doubtful; see the notes after them.", "structure": {"cell": {"a": 5.23, "b": 5.435, "c": 9.53, "beta": 122.14}, "sites": [["Na", "4e", 0.2237, 0.0582, 0.745], ["Cu", "2a", 0, 0, 0], ["Ni", "2d", 0.5, 0, 0.5], ["F", "4e", 0.1396, 0.2092, 0.4472], ["F", "4e", 0.2324, 0.6991, 0.4385], ["F", "4e", 0.3756, 0.0409, 0.2674]], "relaxed_in": "r²SCAN+U (U = 2.4 eV on Ni)", "starting_structure": "a calculated one from the Alexandria database"}, "values": {"magnetic_order": "antiferromagnetic", "kind_of_order_is_decided_in_this_method": true, "net_moment_μB_per_formula_unit": 0.0, "site_moments_μB": {"Cu": [0.76, -0.76], "Ni": [1.72, -1.72]}, "list_of_orders": [{"order": "the ground state's order (spins opposed in all of the Cu–Ni pairs at 3.77 Å, none at 4.04 Å and none of the Cu–Cu pairs at 5.22 Å)", "energy_meV_per_magnetic_atom": -42}, {"order": "spins opposed in all of the Cu–Ni pairs at 3.77 Å, half at 4.04 Å and none of the Cu–Cu pairs at 5.22 Å", "energy_meV_per_magnetic_atom": -42}, {"order": "Cu opposed to Ni (spins opposed in all of the Cu–Ni pairs at 3.77 Å, all at 4.04 Å and none of the Cu–Cu pairs at 5.22 Å)", "energy_meV_per_magnetic_atom": -41}, {"order": "parallel spins", "energy_meV_per_magnetic_atom": 0}]}, "ground_state": {"method": "r²SCAN+U", "program": "dft", "energy_above_hull_meV_per_atom": 10}, "notes_on_the_results": {"notes": ["By their coarse meshes of k-points, the list's energies can be several meV off.", "Spins are opposed in all of the Cu–Ni pairs at 3.77 Å and in none at 4.04 Å. The spins form alternating (010) layers, 2.7 Å apart. The pairs that F bridges at over 140° are Cu–F–Ni at 3.77 Å (144 to 146°), all opposed; and Cu–F–Ni at 4.04 Å (146°), all parallel.", "This is the lowest state found from 20 collinear starts. The list's distances and energies, per Cu or Ni atom, are from rougher runs with fewer k-points, on the structure relaxed from parallel spins. With the two compared states relaxed and with the full k-points, this state lies 44 meV per Cu or Ni atom below parallel spins. The list leaves out further states, from −22 up.", "The crystal has moments on Cu, which has no U, and in our tests on such compounds the gap in r²SCAN+U was typically a third of HSE06's."]}}